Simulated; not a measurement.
{"formula": "La3Ir2", "space_group": "R-3", "property": "barrier to an atom's migration", "of": {"atom": "La", "mechanism": "interstitial", "path": "the easiest"}, "method": {"name": "r²SCAN in a supercell, on paths from nudged elastic bands in the learned potential PET-OMat", "program": "The DFT code, with UPET 0.3.1 and ASE 3.30 for the paths", "known_error": ""}, "notes": ["The barrier is the least energy, above the lowest form of one isolated interstitial, at which the hops that were found join into an endless path. The energy to make the interstitial, its binding to other defects, and zero-point motion are left out.", "The potential's own figures and the hops' lengths come from structures that the learned potential PET-OMat relaxed and DFT didn't. The potential was trained on PBE.", "Within one search, any second potential only recalculates the energies, with no atom moved, and its figures aren't given here.", "The search follows a limited number of forms and hops, and can miss a lower path.", "Fixed settings of the search for hops, unless a run says otherwise: BFGS relaxes the defect's forms to 0.015 eV/Å or for 150 steps, whichever comes first. Each hop is first relaxed halfway along, in up to 5 of the roomiest ways past the atoms in between. Only hops that may bear on a barrier, and a few more, get a band, by one of those ways. Another way gets one only if its middle lies below that band's top, so a lower way can be missed. A band starts with 5 to 9 images between its ends, and has springs of 1 eV/Å² and the improved tangent. FIRE moves it to 0.3 eV/Å or for 25 steps, and then, with its top image climbing and looser limits for the others, to 0.04 eV/Å or for 80 steps. A band that passes a resting place is split there. A top image that hasn't settled is then moved on its own, by BFGS. A hop is given up if its ends relax to other places, if over 0.12 eV/Å is left on its top image, or if an atom jumps over 2.2 Å between images. In a larger cell BFGS relaxes each form and saddle to 0.01 eV/Å or for 110 steps, with a saddle kept from moving along its unstable mode, or along its band if none is found. It counts as lost there if its fastest atom's distance to one of its 4 nearest neighbours changes by over 0.3 Å. Any band still running 120 minutes into the search is stopped, and so is any relaxation at 180 minutes.", "Fixed settings of the denser bands in PET-OMat: up to 12 hops that still have no saddle, and may decide the easiest path or the barrier that was asked for, get such bands from two starts, and keep the lower. Those have 7 to 35 images between their ends, whatever number the run has set, and springs of 5 eV/Å². FIRE moves them whole for up to 250 steps, and only then do their top images climb, by BFGS. They are given up 220 minutes into the search, and in this potential the search's other two limits on time are 180 minutes longer than usual.", "Fixed settings of DFT's correction of a hop: it takes up to 10 quasi-Newton steps, which start from the potential's force constants and move no atom over 0.2 Å. They end once the next is predicted to change the energy by under 0.02 eV, or 0.06 after the last that is allowed, and that change is added. A saddle whose first forces reach 0.15 eV/Å (rms) is also tested by a step off it, if any step is left.", "The values leave out spin–orbit coupling."], "caution": "Some of these results are doubtful; see the notes after them.", "values": {"barrier_eV": 0.63, "path_crosses_the_crystal": "in all three directions", "hops_calculated_in_DFT": [{"between": "form A and form B", "atoms_move_by_Å": [3.67, 2.63], "saddle_above_the_lowest_form_eV": 0.63}, {"between": "form A and form B", "atoms_move_by_Å": [3.69, 2.66], "saddle_above_the_lowest_form_eV": 0.63}, {"between": "form A and form B", "atoms_move_by_Å": [3.67, 3.19], "saddle_above_the_lowest_form_eV": 0.64}, {"between": "form A and form B", "length_Å": 5.55, "direction": "along ⟨−2 2 1⟩", "saddle_above_the_lowest_form_eV": 0.66}, {"between": "form A and form A", "length_Å": 5.12, "direction": "along ⟨1 −1 0⟩", "saddle_above_the_lowest_form_eV": 0.66}, {"between": "form A and form B", "atoms_move_by_Å": [5.1, 2.61], "saddle_above_the_lowest_form_eV": 0.84}, {"between": "form A and form B", "atoms_move_by_Å": [5.55, 2.63], "saddle_above_the_lowest_form_eV": 0.85}, {"between": "form A and form A", "atoms_move_by_Å": [3.67, 2.61], "saddle_above_the_lowest_form_eV": 0.85}], "energy_above_the_lowest_form_eV": {"form A": 0.0, "form B": 0.07}, "neighbours_of_the_atom_that_moves_farthest": {"at_the_limiting_saddle": "3 Ir at 2.82 to 2.96 Å and 4 La at 2.97 to 3.37 Å", "nearest_other_atom_there": "La at 3.59 Å", "nearest_Ir_there_had_they_not_moved": "2.54 to 2.90 Å"}, "by_the_learned_potential_alone": {"barrier_without_size_correction_eV": 0.84, "energies_along_the_limiting_hop_without_size_correction_eV": [0.0, 0.19, 0.33, 0.47, 0.69, 0.84, 0.45, 0.28, 0.22], "limiting_hop_bows_by_Å": 0.2}}, "structure": {"cell": {"a": 8.914, "c": 17.447}, "sites": [["La", "3a", 0, 0, 0], ["La", "6c", 0, 0, 0.1977], ["La", "18f", 0.0127, 0.2661, 0.5931], ["Ir", "18f", 0.0168, 0.6162, 0.5717]], "relaxed_in": "r²SCAN", "starting_structure": "a calculated one from the Materials Project"}, "ground_state": {"method": "r²SCAN", "program": "dft", "energy_above_hull_meV_per_atom": 10, "magnetic_order": "none"}, "notes_on_the_results": {"notes": ["The supercell has 60 atoms and repeats every 11.8 Å, with the crystal's lattice held. The interstitial is neutral, since the crystal is a metal. PET-MAD was tried first, but didn't reach the saddle of a hop that might decide the barrier.", "As the potential relaxes it in this supercell, without DFT, the interstitial can rest in several forms. Form A is at (0.33, 0.67, 0.00), with 4 La at 3.02 Å and 3 Ir at 3.13 Å. Form B, which is 0.21 eV higher, is at (0.33, 0.61, 0.17), with 6 La at 2.93 to 3.28 Å and 3 Ir at 3.16 to 3.42 Å.", "The path that was followed crosses the crystal along a, or along a like direction in a separate row. With other hops, which only the potential followed here and puts no higher than the limiting one, a path crosses the crystal in all three directions. As the potential relaxes it, form B has equivalent places 0.5 Å apart, which the search counts as one. No saddle was sought for the step between them, so if the path needs that step, the barrier may be higher.", "The barrier isn't corrected for the strain between the defect and its periodic copies, which is often worth 0.1 eV. The potential's correction, from a cell of 240 atoms (17.8 Å), wasn't applied, since the potential misses r²SCAN's energy for a form or saddle here by over 0.2 eV. With the larger cell's energies, the potential's own barrier would go from 0.84 to 0.72 eV. No elastic band was run there, and its forms and saddles were only relaxed again, so one of them may have turned into another.", "On the potential's interstitial and saddle, r²SCAN found forces of 0.09 eV/Å (rms). Relaxing them in r²SCAN moved atoms by up to 0.16 Å. That took 1 step for the interstitial and 1 step for the saddle.", "Of 22 candidate hops, the potential has a finished band for 16. With no correction for the cell's size, it has the limiting hop's top at 0.84 eV. The lowest hops that this calculation left to the potential are one from form B to form B, of 0.92 Å, with its top at 0.23 eV; one from form A to form B, of 2.84 Å, at 0.58 eV. Those with no finished band include one from form A to form B, in which 2 atoms move, by 5.64 and 3.06 Å, whose roughly relaxed middle lies at 1.13 eV.", "Joining hops into one network in all three directions takes 0.63 eV, by a calculation that rests partly on structures which only the potential relaxed."]}, "run_times": {"this_property": ["The learned potential PET-MAD, relaxations and nudged elastic bands for an interstitial's hops, then single points of the smaller cell in PET-OMat (61 atoms, at least 29 paths, minima and saddles relaxed again with 241 atoms): 19 min on 16 vCPUs (AMD EPYC).", "The learned potential PET-OMat, relaxations and nudged elastic bands for an interstitial's hops, then single points of the smaller cell in PET-MAD (61 atoms, at least 16 paths, minima and saddles relaxed again with 241 atoms): 29 min on 16 vCPUs (AMD EPYC).", "The learned potential PET-OMat, finite-difference Hessian to precondition DFT's steps, 10 runs (61 atoms): 25 to 36 s each on 4 vCPUs, summing to 5.0 min.", "r²SCAN single point, 22 runs (61 atoms, 54 k-points): 1.9 to 10 min each on 16 vCPUs, summing to 1.8 h.", "Together these used 42 vCPU-hours."]}}